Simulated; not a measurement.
{"formula": "Ba3InBi3", "space_group": "P6_3/m", "property": "band gap", "method": {"name": "HSE06, without phonons or spin–orbit coupling, but for the values that name the coupling", "program": "dft", "known_error": "In our tests on 56 compounds of Tl, Pb or Bi, HSE06 without spin–orbit coupling missed the measured gap by 0.5 eV on average, and was usually too wide."}, "notes": ["HSE06's band edges were sought on its k-mesh, at points where the ground state's bands lie at or near their edges, and where its own levels pointed to a narrower gap. So a place that symmetry doesn't fix is usually taken from those bands, and is only rough.", "The change that spin–orbit coupling makes to the gap is from HSE06 made self-consistent with it.", "In our tests on 16 gaps under 4 eV, HSE06 with the coupling was 0.2 eV narrower than measured on average, and it can be 1 eV narrower in an ionic crystal.", "Coordinates of k are in the reciprocal axes of the conventional cell."], "caution": "The crystal's structure or ground state is in some doubt; see the notes after the results.", "structure": {"cell": {"a": 10.226, "c": 7.217}, "sites": [["Ba", "6h", 0.3636, 0.062, 0.25], ["In", "2c", "1/3", "2/3", 0.25], ["Bi", "6h", 0.0674, 0.6931, 0.25]], "relaxed_in": "r²SCAN+rVV10", "starting_structure": "a calculated one from the Alexandria database"}, "values": {"band_gap_eV": 0.97, "gap_type": "indirect", "valence_top_at": "near k = (0.38, 0.08, 0)", "conduction_bottom_at": "Γ", "least_direct_gap_eV": 1.37, "least_direct_gap_at": "near k = (0.13, 0.29, 0)", "band_gap_with_spin_orbit_eV": 0.76, "least_direct_gap_with_spin_orbit_eV": 1.02}, "ground_state": {"method": "r²SCAN+rVV10", "program": "dft", "energy_above_hull_meV_per_atom": 99, "band_gap_eV": 0.75, "band_gap_with_spin_orbit_eV": 0.6, "magnetic_order": "none"}, "notes_on_the_results": {"notes": ["The remaining notes are on the crystal's structure and ground state.", "The crystal lies 99 meV per atom above another structure of this formula, one built by analogy with a form of Ba₃InAs₃, in space group Pnma."]}, "run_times": {"this_property": ["HSE06 single point with band energies (14 atoms, 36 k-points, bands at 5 k-points): 63 s on 32 vCPUs (Intel Xeon).", "HSE06 single point with band energies (14 atoms, 12 k-points, bands at 3 k-points): 17 s on 16 vCPUs (AMD EPYC).", "HSE06+SOC single point with band energies (14 atoms, 12 k-points, bands at 3 k-points): 3.1 min on 32 vCPUs (Intel Xeon).", "Together these used 2.3 vCPU-hours."]}}